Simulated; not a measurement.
{"formula": "Sr4YIn5", "space_group": "P4/mmm", "property": "surface energy and work function", "of": {"face": "(1 1 0)", "termination": "Sr4YIn5, with Sr4YIn5 at 2.81 Å beneath it as cut"}, "method": {"name": "r²SCAN on a slab", "program": "dft", "known_error": "In our r²SCAN tests, work functions were 0.2 eV too low on average and up to 0.7 (37 faces of 16 crystals), and five elements' mean surface energies within 21% of measurement; compounds' are untested."}, "notes": ["The surface stress is rough: in our test on one face of a metal, it went from 0.8 to 1.9 N/m with the mesh and the thickness.", "The cut breaks 14.1 Sr–In (3.49 to 3.55 Å), 7.1 Sr–Sr (3.97 Å) and 3.5 Y–In (3.27 Å) bonds per nm², for the two new faces together.", "The slab is bare and stoichiometric. A learned potential (PET-OMat) chose its cut and starting positions, from which r²SCAN relaxed it, with its middle held. A reconstruction may have been missed, and no other thickness was tried."], "values": {"surface_energy_J_per_m2": 0.66, "work_function_eV": 3.24, "tensile_surface_stress_averaged_over_directions_N_per_m": 0.6, "outer_atoms_move_out_from_slab_middle_A": {"Sr": 0.12, "Y": -0.11, "In": {"least": -0.14, "greatest": 0.06}}}, "structure": {"cell": {"a": 3.973, "c": 20.177}, "sites": [["Sr", "2g", 0, 0, 0.1907], ["Sr", "2g", 0, 0, 0.397], ["Y", "1a", 0, 0, 0], ["In", "1d", 0.5, 0.5, 0.5], ["In", "2h", 0.5, 0.5, 0.0833], ["In", "2h", 0.5, 0.5, 0.2946]], "relaxed_in": "r²SCAN", "starting_structure": "a calculated one from the Alexandria database", "slab": {"atoms": 40, "thickness_A": 11.2, "surface_cell": {"a": 5.62, "b": 20.18, "gamma": 90.0}}}, "ground_state": {"method": "r²SCAN", "program": "dft", "energy_above_hull_meV_per_atom": 24, "magnetic_order": "none"}, "run_times": {"this_property": ["The learned potential PET-OMat, first guess at the structure, which DFT may not use (10 atoms): 7 s on 4 vCPUs (Intel Xeon).", "The learned potential PET-OMat, screening and relaxations of candidate slabs, 3 runs (at most 112 atoms): from 33 s (1 face) to 5.2 min (15 faces) on 16 vCPUs (AMD EPYC), summing to 6.5 min.", "r²SCAN relaxation in a fixed cell, 5 runs (cell with vacuum): from 18 s (10 atoms, 100 k-points, 4 steps) to 94 s (30 atoms, 20 k-points, 8 steps) on 16 vCPUs, summing to 3.5 min.", "r²SCAN single point, 8 runs: from 7 s (10 atoms, 784 k-points) to 87 s (30 atoms, 42 k-points, cell with vacuum) on 16 vCPUs, summing to 6.4 min.", "r²SCAN single point (10 atoms, 196 k-points, cell with vacuum): 64 s on 4 vCPUs (Intel Xeon).", "Together these used 4.5 vCPU-hours.", "These runs were for 5 cuts of its faces together."]}}